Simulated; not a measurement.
{"formula": "NaTlFe2Br8", "space_group": "C2/m", "property": "relaxed structure and formation energy", "method": {"name": "r²SCAN+U+rVV10 (U = 2.5 eV on Fe)", "program": "our DFT code", "known_error": "On oxides and halides with a U in our tests, it missed measured formation enthalpies by 0.03 eV per atom and volumes by 2% on average. Its competing phases and elements may have used any of our builds. Put on one zero, their energies agreed within 0.13 meV per atom in nine of ten, but about one magnetic run in fifty ended in another state."}, "notes": ["A learned potential took the relaxation's first steps, and DFT finished it. No distortion of lower symmetry was looked for, except any that an order of spins or orbitals brings, so the crystal may be unstable against one.", "The values with spin–orbit coupling rest on a further run, with no atom moved and the spins started along c. All the others leave it out. In our tests on six compounds, our DFT code and VASP differed by 0.01 eV per atom on average in the coupling's effect on the formation energy.", "The hull is built from a list of measured and predicted phases of these elements, in the same method. Most of those were relaxed by a learned potential and then loosely by DFT, which in a few left the potential's cell as it was.", "The energies of the metals with a U, and of O₂, F₂ and Cl₂, each have a shift that is fitted to measured formation enthalpies.", "A label such as Br1 counts that element's sites, in the structure's order.", "Through its 6 Br, Na shares edges with 2 Tl, and corners with 6 Fe. Through its 6 Br, Tl shares edges with 2 Na, and corners with 6 Fe. Through its 4 Br, Fe shares corners with 3 Na and 3 Tl.", "The formation energy is relative to bcc Na, hcp Tl, Fe's fitted energy and solid Br₂.", "Our list of phases has no other structure of this formula, so none was compared.", "Its gap is called direct or indirect in the zone of the magnetic cell, which is twice as large as the crystal's primitive cell and folds its bands.", "In our tests on five chlorides and bromides, the gap in r²SCAN with a U was up to 1.5 eV too narrow.", "r²SCAN+U+rVV10 can choose the wrong magnetic order, or give one to a crystal that really has none."], "caution": "Some of these results are doubtful; see the notes after them.", "values": {"formation_energy_eV_per_atom": -0.869, "energy_above_hull_meV_per_atom": 42, "band_gap_eV": 2.11, "gap_is_direct": true, "least_direct_gap_eV": 2.11, "density_g_per_cm3": 4.06, "volume_Å3_per_atom": 33.31, "magnetic_order": "antiferromagnetic", "kind_of_order_is_decided_in_this_method": true, "net_moment_μB_per_formula_unit": 0.0, "formation_energy_with_spin_orbit_eV_per_atom": -0.852, "band_gap_with_spin_orbit_eV": 2.05, "dimensions_of_bonding": 3, "is_polar": false, "nearest_neighbours_Å": {"Fe–Br": 2.33, "Na–Br": 2.88, "Tl–Br": 3.3}, "neighbours": {"Na": "6 Br (2 at 2.88 and 4 at 2.94 Å) [NaBr₆ octahedron, angles 83 to 97°]", "Tl": "6 Br (4 at 3.30 and 2 at 3.42 Å)", "Fe": "4 Br (1 at 2.33, 1 at 2.34 and 2 at 2.37 Å) [FeBr₄ tetrahedron, angles 107 to 118°]", "Br1": "1 Fe at 2.33 Å and 1 Na at 2.88 Å", "Br2": "1 Fe at 2.34 Å and 1 Tl at 3.42 Å (Fe–Br–Tl 132°)", "Br3": "1 Fe at 2.37 Å, 1 Na at 2.94 Å and 1 Tl at 3.30 Å"}, "lowest_mixture_of_other_formulas": [{"formula": "FeBr2", "space_group": "P-3m1", "share_of_atoms": 0.5, "formation_energy_eV_per_atom": -0.838, "structure_is_from": "the Materials Project"}, {"formula": "TlBr3", "space_group": "C2/m", "share_of_atoms": 0.333, "formation_energy_eV_per_atom": -0.577, "structure_is_by_analogy": true}, {"formula": "NaBr", "space_group": "Fm-3m", "share_of_atoms": 0.167, "formation_energy_eV_per_atom": -1.8, "structure_is_from": "the Materials Project"}], "energy_above_that_mixture_meV_per_atom": 42}, "structure": {"cell": {"a": 10.792, "b": 7.719, "c": 9.659, "beta": 96.49}, "sites": [["Na", "2a", 0, 0, 0], ["Tl", "2c", 0, 0, 0.5], ["Fe", "4i", 0.3984, 0, 0.2282], ["Br", "4i", 0.2686, 0, 0.0178], ["Br", "4i", 0.3051, 0, 0.4357], ["Br", "8j", 0.0293, 0.2527, 0.2297]], "relaxed_in": "r²SCAN+U+rVV10 (U = 2.5 eV on Fe)", "before_relaxation": {"source": "a calculated one from the Alexandria database", "space_group": "C2/m", "cell": {"a": 11.575, "b": 7.925, "c": 9.864, "beta": 92.85}, "sites": [["Na", "2a", 0, 0, 0], ["Tl", "2c", 0, 0, 0.5], ["Fe", "4i", 0.3813, 0, 0.2309], ["Br", "4i", 0.2608, 0, 0.0337], ["Br", "4i", 0.2857, 0, 0.4344], ["Br", "8j", 0.0039, 0.258, 0.2292]]}}, "notes_on_the_results": {"notes": ["In its magnetic order, a distortion shifts atoms by up to 0.02 Å, which is averaged out in the structure that is given.", "Occupations of the d shells' natural orbitals, out of 1 for each spin, with U = 2.5 eV on Fe: Fe, majority 1.00 × 5 and minority 0.27, 0.26 × 2, 0.13, 0.12."]}, "run_times": {"relaxation_and_ground_state": ["The learned potential PET-OMat, first guess at the structure, which DFT may not use (12 atoms): 11 s on 4 vCPUs (AMD EPYC).", "Our DFT code, r²SCAN+U+rVV10 single point, 8 runs (12 atoms): from 12 s (18 k-points, light settings) to 34 s (30 k-points, spin-polarised) on 4 vCPUs (Intel Xeon), summing to 2.8 min.", "Our DFT code, r²SCAN+U+rVV10 single point, 17 runs (spin-polarised, light settings): from 5 s (24 atoms, 9 k-points) to 24 s (24 atoms, 12 k-points) on 16 vCPUs, summing to 3.4 min.", "Our DFT code, r²SCAN+U+rVV10 relaxation, 6 runs (spin-polarised): from 7 s (12 atoms, 30 k-points, 2 steps) to 2.0 min (24 atoms, 64 k-points, 4 steps) on 16 vCPUs, summing to 4.1 min.", "Our DFT code, r²SCAN+U+rVV10 single point with band energies, 3 runs (24 atoms, spin-polarised): from 11 s (12 k-points, bands at 14 k-points) to 85 s (64 k-points, bands at 81 k-points) on 16 vCPUs, summing to 2.4 min.", "Our DFT code, r²SCAN+U+rVV10+SOC single point with band energies (24 atoms, 12 k-points, bands at 14 k-points): 2.0 min on 16 vCPUs (Intel Xeon).", "Together these used 3.4 vCPU-hours."]}}